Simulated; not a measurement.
{"molecule": "TiCl2(OH)2", "what": "The cross section and rate for the ionisation of dichlorodihydroxotitanium by electrons, with its polarisability, in the gas", "formula": "H2Cl2O2Ti", "ligands": {"OH": "hydroxo"}, "about": "Each species is calculated as one molecule in vacuum, in its lowest form found. Molecules are chosen to fill series, and some have never been made.", "series": ["The ions of MCl2(OH)2, in the gas", "The ions of Ti(OH)2X2, in the gas", "The ions of TiCl2X2, in the gas", "The ions of TiClₙ(OH)2, in the gas", "The ions of TiCl₄₋ₙ(OH)ₙ, in the gas", "The ions of TiCl2(OH)ₙ, in the gas"], "method": {"structure": "The lowest form found of the neutral, a singlet, from starts that the learned potential OrbMol-v2 proposed. It was relaxed in ωB97X-D3(BJ), in PySCF.", "cross_section": "The binary-encounter-Bethe (BEB) model of Kim and Rudd (Phys. Rev. A 50, 3954), a formula with no fitted constant, on the binding and kinetic energies of Hartree–Fock orbitals from PySCF 2.15.1. Those are in def2-TZVP. The level with the largest share (95%) of the orbital that ωB97X-D3(BJ)'s ion lacks is moved to ωB97M-V's vertical ionisation energy, as is any that lies above that, and the others keep Hartree–Fock's energies, which are often too deep. The rates depend strongly on those levels, so they're rougher than the peak. It's the total over all the ions that a collision gives, but leaves out excitation followed by autoionisation. Orbitals of like energies are listed together. Atoms beyond Ne have that basis uncontracted, and SBKJC core potentials, after Huo and Kim (Chem. Phys. Lett. 319, 576). Ionisation from those cores is left out.", "on_G₀W₀'s_levels": "The same sum, on ωB97X-D3(BJ)'s orbitals in that basis, with their binding energies from PySCF's G₀W₀ (density-fitted, by analytic continuation), and with no level moved. Each estimates a band of the photoelectron spectrum, without spin–orbit coupling, though beyond about 20 eV a real band often breaks up into satellites. Levels that DFT puts deeper than 40 eV only keep DFT's energies, and are marked so. A level's make-up is Löwdin's, in the free atoms' orbitals.", "dipole_and_polarisability": "ωB97M-V without its VV10 term, in PySCF, with all electrons in x2c-TZVPPall and diffuse functions. The polarisability is the electronic part alone, from the dipole in small static fields."}, "checks_against_measurements": ["On 1 measured peak cross section of a transition metal's compound, BEB on Hartree–Fock's levels is off by 0.30 Å² (2.0%), but that is too few to judge. BEB on G₀W₀'s levels is off by 9.7%.", "The rates, and the cross sections away from the peak, aren't checked.", "On 23 measured first photoelectron bands of transition metals' compounds (mostly closed shells), G₀W₀ is off by a mean of 0.25 eV (2.6%) and at most 0.7 eV, which passes the limit of 5% that was set beforehand. Their deeper levels aren't checked.", "On 16 measured polarisabilities (of hydrides, halides, three metallocenes and OsO4), ωB97M-V is off by a mean of 0.31 Å³ (3.6%), which passes the limit of 6% that was set beforehand, as do its trends. It had no case like this one, so this counts as unchecked."], "vertical_ionisation_energy_eV": {"ωB97M-V": 11.29, "PBE0-D3(BJ)": 10.97, "r²SCAN-D4": 10.75, "B2GP-PLYP-D3(BJ)": 11.17, "CCSD(T)": 11.29}, "Hartree–Fock_orbitals_[binding_eV,kinetic_eV,electrons]": [[12.3, 25.5, 2, "moved to the ionisation energy"], [12.5, 27.9, 2], [12.9, 25.3, 2], [13.3, 23.3, 2], [14.0, 31.7, 2], [14.3, 27.7, 2], [15.0, 57.5, 4], [15.3, 55.2, 2], [15.8, 60.3, 2], [19.7, 57.2, 4], [29.2, 16.0, 4], [36.4, 75.9, 4], [54.5, 66.2, 6], [84.8, 37.7, 2], [560.3, 794.4, 4]], "BEB_cross_section_Å²": {"12 eV": 0.0783, "15 eV": 1.02, "20 eV": 3.8, "30 eV": 7.79, "50 eV": 11.2, "70 eV": 12.2, "100 eV": 12.1, "200 eV": 9.91, "500 eV": 5.98, "1000 eV": 3.67}, "its_peak": {"eV": 81, "Å²": 12.3}, "BEB_rate_coefficient_for_Maxwellian_electrons_m³_per_s": {"kT = 2 eV": {"value": 1.4e-16, "with_the_methods'_highest_and_lowest_ionisation_energies": [1.4e-16, 1.7e-16]}, "kT = 3 eV": {"value": 1.6e-15, "with_the_methods'_highest_and_lowest_ionisation_energies": [1.6e-15, 1.7e-15]}, "kT = 5 eV": {"value": 1.3e-14, "with_the_methods'_highest_and_lowest_ionisation_energies": [1.3e-14, 1.3e-14]}, "kT = 10 eV": {"value": 7.6e-14, "with_the_methods'_highest_and_lowest_ionisation_energies": [7.6e-14, 7.8e-14]}}, "on_G₀W₀'s_levels": {"G₀W₀_levels_[binding_eV,kinetic_eV,electrons,make-up]": [[11.4, 27.2, 2, "93% Cl 3p"], [11.6, 31.5, 2, "81% Cl 3p"], [11.9, 29.5, 2, "83% Cl 3p"], [12.4, 25.3, 2, "85% Cl 3p"], [12.7, 36.1, 2, "72% Cl 3p, 22% O 2p"], [13.1, 34.4, 2, "66% Cl 3p, 24% O 2p"], [13.2, 54.1, 4, "59% O 2p, 23% Cl 3p"], [13.5, 55.4, 2, "68% O 2p, 20% Ti 3d"], [13.8, 62.2, 2, "76% O 2p"], [17.8, 60.1, 4, "70% O 2p"], [24.2, 16.2, 4, "90% Cl 3s"], [31.2, 76.6, 4, "74% O 2s"], [46.5, 65.1, 6, "97% Ti 3p", "DFT's"], [71.8, 37.1, 2, "97% Ti 3s", "DFT's"], [523.9, 793.8, 4, "100% O 1s", "DFT's"]], "BEB_cross_section_Å²": {"12 eV": 0.109, "15 eV": 1.82, "20 eV": 5.08, "30 eV": 9.53, "50 eV": 13.3, "70 eV": 14.2, "100 eV": 14.0, "200 eV": 11.4, "500 eV": 6.79, "1000 eV": 4.15}, "its_peak": {"eV": 78, "Å²": 14.3}, "BEB_rate_coefficient_for_Maxwellian_electrons_m³_per_s": {"kT = 2 eV": 2.3e-16, "kT = 3 eV": 2.3e-15, "kT = 5 eV": 1.7e-14, "kT = 10 eV": 9.5e-14}, "agreement": "Its first level, at 11.40 eV, is 1% above ωB97M-V's vertical ionisation energy without its spin–orbit shift. Its peak is 16% above that on Hartree–Fock's levels, and its rate at kT = 3 eV is 45% above theirs."}, "in_ωB97M-V": {"dipole_moment_D": 3.22, "mean_polarisability_Å³": 11.0}, "atoms_in_ωB97X-D3(BJ)_Å": "Ti 0.000 0.000 0.000; Cl -2.045 -0.036 -0.804; Cl 0.101 1.463 1.637; O 0.461 -1.605 0.579; H 1.159 -2.221 0.344; O 1.112 0.487 -1.275; H 1.284 1.223 -1.865", "run_times": ["ωB97X-D3(BJ) relaxations of a neutral species, with its vibrations, and its single points in four functionals and with spin–orbit coupling, and its ions at that structure, its Hartree–Fock orbitals and its dipole in small fields, in PySCF (7 atoms): 647 s on 4 vCPUs (AMD EPYC).", "ωB97X-D3(BJ) single points of a neutral and its cation, with the neutral's Hartree–Fock orbitals and G0W0 levels, in PySCF (7 atoms): 87 s on 4 vCPUs (Intel Xeon)."]}